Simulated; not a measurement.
{"formula": "Zr4Ir", "space_group": "I4/m", "property": "orbital make-up of the electronic states", "method": {"name": "r²SCAN, with Löwdin's projections of the states", "program": "our DFT code", "known_error": "In our tests on 61 crystals, our DFT code and VASP agreed within 0.05 eV on a centre and 1 point on a share nine times in ten, but another choice of orbitals often changes a share by 10 to 60% of itself, and typically moves a centre by 0.1 eV, or by 0.3 for an early metal's d and 0.7 for a metal's p."}, "notes": ["Our DFT code projects the states on free atoms' orbitals, made orthogonal by Löwdin's method, and our own script averages over energy, so counts and shares are approximate.", "A shell's centre is the mean energy of the middle 80% of its filled states, over all its element's atoms, and its marks are the means around their 10% and 90% points. Its count includes its share of the bonds, so a formally empty shell has one too.", "Energies are from the Fermi level, and states are counted down to −12 eV, or −17 for Zr 4d. A shell may have gaps between its marks, so its centre is a mean and needn't be a level. Weight in a distant band can pull a mark far out, and the centre too.", "Densities of states are of both spins, and are converged to about 5%, except beside narrow peaks and in dips. Those at the Fermi level are averaged over about 0.1 eV, so beside a steep edge they take in its tail.", "The rest of the states lies in shells that aren't named, such as most elements' outer s, or in no orbital, as between the atoms. Most metals' empty p shells aren't projected on, so their neighbours' counts and shares take in part of that weight.", "These states are calculated without spin–orbit coupling, which would split Ir 5d."], "structure": {"cell": {"a": 7.829, "c": 3.398}, "sites": [["Zr", "8h", 0.2216, 0.4139, 0], ["Ir", "2a", 0, 0, 0]], "relaxed_in": "r²SCAN", "starting_structure": "a calculated one from the Alexandria database"}, "values": {"filled_shells": {"Zr 4d": {"electrons_per_atom": 3.1, "centre_eV": -1.71, "lower_mark_eV": -3.9, "upper_mark_eV": -0.3}, "Ir 5d": {"electrons_per_atom": 8.0, "centre_eV": -3.33, "lower_mark_eV": -4.1, "upper_mark_eV": -1.6}}, "states_at_the_fermi_level_per_eV_per_atom": 1.03, "mean_states_per_eV_per_atom_in_ranges_from_the_fermi_level": {"−1.5 to 0 eV": 1.02, "−0.3 to 0 eV": 1.17, "0 to 0.3 eV": 0.94, "0 to 1.5 eV": 1.04}, "shares_at_the_fermi_level_percent": {"Zr 4d": 77, "Ir 5d": 7, "the rest": 16}, "states_at_the_fermi_level_per_eV_per_atom_of_its_element": {"Zr 4d": 0.99, "Ir 5d": 0.34}}, "ground_state": {"method": "r²SCAN", "program": "our DFT code", "energy_above_hull_meV_per_atom": 59, "magnetic_order": "none"}, "notes_on_the_results": {"notes": ["Within 1.5 eV of the Fermi level the density of states, per eV and atom and averaged over about 0.1 eV, is highest (1.31) at +0.85 eV. Within 1.5 eV of the Fermi level it is lowest (0.70) at +0.40 eV."]}, "run_times": {"this_property": ["Our DFT code, r²SCAN single point with density of states (5 atoms, 11×11×11 k-mesh, 21×21×21 k-mesh for the density of states): 27 s on 16 vCPUs (AMD EPYC)."]}}